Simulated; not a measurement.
{"material": "amorphous In₂₈Zn₂₈Ga₂₆Al₁₈ oxide", "family": "amorphous oxide semiconductors", "design": {"base": "In", "second": "Ga", "second_percent": 26, "third": "Zn", "third_percent": 28, "fourth": "Al", "fourth_percent": 18}, "nominal_atomic_percent": {"Al": 7.63, "Ga": 11.02, "In": 11.86, "O": 57.63, "Zn": 11.86}, "method": "One cell of this glass, which learned potentials quenched from the melt and DFT then relaxed. One cell's values scatter about the glass's. Springs kept the hot anions from pairing. So fast a quench leaves more disorder than a real glass has, and the composition may really crystallise or unmix. VASP then calculated the cells in r²SCAN+rVV10 at one k-point, without spin. A cell counts as relaxed if no force is over 0.15 eV/Å. A learned potential proposes how the ions follow a strain or a field, and directions in which it slides are pinned. That can leave one cell's modulus a fifth too high. The moduli are Voigt's averages, an upper bound. Neighbours are counted within 1.32 times the cation's usual distance to its three nearest anions, and their means are over the cations. The mean bond length averages each kind of bond's median. The formation energy is from the elements' crystals and molecules, whose runs had their own cutoff and k-meshes, with no correction. The electrons' responses are plain r²SCAN's. ε∞ is from our DFT code, by perturbation theory on a 3×3×3 mesh, with the cells as VASP had relaxed them. The ions' part of κ is VASP's, with Born charges from a finite field at one k-point. The spectrum is VASP's, of independent electrons on a 3×3×3 mesh, with the empty bands raised by HSE06's shift. Tauc's line is fitted where α is 30,000 to 200,000 per cm, and no gap is given where it ends well below the cells' lowest transitions. The index is at 633 nm, from our DFT code's ε∞, with that spectrum's dispersion.", "check_against_measurements": {"summary": "Against measurements on dense films and bulk glasses of oxides and oxynitrides, this method's mean error, and its root-mean-square error in a change, were: density 1% low and 5% (45 cases); Young's modulus 18% low and 21% (29 cases); index 1% high and 3% (34 cases); dielectric constant κ 3% low and 37% (76 cases); Tauc gap 13% low and 23% (31 cases, and 1 with no value). Over amorphous materials of all sorts, they were 1% high and 2% for 50 bond lengths, and 1% high and 13% for 53 coordination numbers. No formation energy or thermal conductivity was compared. Those cases had ε∞ from VASP's finite field at one k-point, so the index and κ with our DFT code's ε∞ haven't been compared with measurements.", "properties": {"density": {"bar": "met", "least_change_taken_as_resolved": "12%"}, "Young's modulus": {"bar": "missed, with an error in a change of 21% (23% among films), against a bar of 11% and 64% for predicting no change", "least_change_taken_as_resolved": "26%"}, "refractive index": {"bar": "missed, with an error in a change of 4.1% among films, against a bar of 3.5% and 19% for predicting no change", "least_change_taken_as_resolved": "7%"}, "dielectric constant κ": {"bar": "missed, with an error in a change of 37% (45% among films), against a bar of 15% and 90% for predicting no change", "least_change_taken_as_resolved": "57%"}, "mean bond length": {"bar": "missed, with an error in a change of 2.7% among films, against a bar of 2% and 22% for predicting no change", "least_change_taken_as_resolved": "4%"}, "mean coordination number": {"bar": "missed, with an error in a change of 13% (15% among films), against a bar of 10% and 69% for predicting no change", "least_change_taken_as_resolved": "17%"}}}, "atoms_in_the_cell": {"Al": 8, "Ga": 11, "In": 13, "O": 60, "Zn": 12}, "density_g_per_cm3": 5.47, "youngs_modulus_gpa": 99.176, "mean_coordination": 4.75, "mean_bond_length_angstrom": 1.996, "formation_energy_ev_per_atom": -2.058, "static_dielectric_constant": 12.204, "refractive_index": 1.983, "bulk_modulus_gpa": 107.423, "shear_modulus_gpa": 36.838, "electronic_dielectric_constant": 3.782, "hse06_gap_between_levels_at_gamma_ev": 2.857, "failures": [], "structure_from_the_learned_potential": {"cubic_cell_side_angstrom": 10.885, "positions_angstrom": {"Al": [[9.329, 7.84, 3.735], [2.059, 2.87, 1.997], [7.08, 6.567, 3.03], [5.901, 1.044, 3.899], [2.59, 3.734, 9.106], [10.038, 9.738, 6.425], [2.994, 5.466, 6.417], [0.222, 5.858, 5.261]], "Ga": [[3.638, 8.129, 1.853], [4.289, 10.696, 6.17], [8.22, 7.886, 8.0], [9.267, 1.259, 8.64], [4.441, 5.216, 0.072], [3.803, 10.098, 10.193], [0.297, 3.58, 7.371], [3.39, 2.702, 4.806], [6.2, 10.64, 1.248], [3.674, 8.031, 7.945], [9.284, 4.429, 3.326]], "In": [[9.267, 1.852, 5.431], [9.161, 9.97, 10.754], [0.815, 9.228, 1.568], [7.019, 9.477, 5.203], [6.117, 7.557, 10.852], [9.592, 1.748, 1.563], [4.679, 2.111, 0.315], [1.488, 0.738, 7.323], [1.107, 5.743, 2.471], [10.423, 3.996, 10.596], [5.11, 2.431, 7.392], [9.335, 6.757, 0.024], [2.017, 8.455, 4.878]], "O": [[8.693, 6.15, 3.697], [6.313, 3.998, 7.009], [9.143, 0.325, 6.812], [3.368, 9.171, 6.501], [9.447, 2.136, 10.358], [2.466, 10.815, 9.141], [0.83, 10.106, 5.987], [1.702, 6.599, 6.016], [2.334, 1.992, 3.526], [2.913, 9.5, 0.771], [8.037, 0.044, 9.325], [7.411, 6.431, 1.272], [5.535, 0.454, 7.351], [10.671, 8.53, 10.574], [3.468, 4.501, 5.058], [2.763, 4.999, 10.284], [0.135, 7.275, 4.182], [2.678, 1.962, 0.616], [1.994, 7.799, 8.738], [8.444, 3.44, 2.017], [5.273, 2.427, 4.8], [5.141, 10.442, 4.593], [0.416, 3.041, 1.444], [10.252, 5.504, 1.387], [10.001, 8.382, 7.614], [5.347, 0.274, 10.476], [10.121, 1.061, 3.586], [2.772, 4.47, 2.283], [7.326, 8.212, 3.602], [4.545, 6.603, 1.261], [3.275, 1.449, 6.301], [2.23, 4.313, 7.485], [7.542, 0.53, 4.326], [10.884, 0.151, 0.783], [4.219, 6.471, 7.147], [8.51, 4.879, 10.046], [8.424, 3.584, 4.795], [5.509, 8.977, 1.369], [8.023, 10.882, 1.398], [4.8, 8.837, 9.208], [0.171, 4.604, 4.023], [6.953, 8.931, 7.178], [4.09, 2.822, 9.14], [5.516, 5.99, 9.661], [7.756, 6.235, 7.479], [9.336, 2.915, 7.689], [5.975, 5.431, 3.743], [7.984, 8.143, 9.899], [1.795, 7.309, 1.318], [10.493, 5.238, 6.792], [5.501, 1.153, 2.199], [0.013, 0.245, 8.793], [9.698, 8.795, 2.275], [1.719, 9.808, 3.352], [3.362, 7.43, 3.569], [5.527, 3.888, 0.72], [9.205, 9.131, 5.005], [1.002, 2.922, 9.156], [0.084, 5.868, 9.612], [0.534, 2.211, 6.15]], "Zn": [[1.702, 6.665, 10.38], [6.553, 4.102, 5.009], [1.166, 1.168, 10.405], [7.388, 4.425, 0.697], [0.349, 6.763, 7.892], [5.905, 5.777, 7.794], [0.86, 9.36, 9.142], [4.103, 5.556, 3.337], [1.058, 0.575, 3.985], [8.908, 10.405, 3.185], [6.427, 10.214, 8.612], [8.377, 4.542, 8.061]]}}, "structure_relaxed_by_dft": {"cubic_cell_side_angstrom": 10.86, "positions_angstrom": {"Al": [[9.312, 7.832, 3.735], [2.073, 2.823, 1.974], [7.062, 6.581, 3.031], [5.879, 1.066, 3.892], [2.583, 3.713, 9.075], [10.017, 9.73, 6.41], [2.989, 5.468, 6.397], [0.215, 5.858, 5.248]], "Ga": [[3.637, 8.126, 1.876], [4.272, 10.681, 6.161], [8.208, 7.881, 7.985], [9.229, 1.248, 8.61], [4.413, 5.197, 0.089], [3.785, 10.081, 10.171], [0.289, 3.57, 7.33], [3.368, 2.706, 4.788], [6.183, 10.619, 1.265], [3.676, 8.009, 7.931], [9.283, 4.443, 3.278]], "In": [[9.238, 1.846, 5.392], [9.143, 9.942, 10.728], [0.811, 9.197, 1.568], [6.986, 9.475, 5.205], [6.096, 7.549, 10.83], [9.573, 1.734, 1.558], [4.686, 2.11, 0.282], [1.484, 0.758, 7.315], [1.138, 5.68, 2.452], [10.394, 3.976, 10.554], [5.105, 2.439, 7.345], [9.312, 6.738, 0.058], [2.005, 8.44, 4.872]], "O": [[8.671, 6.154, 3.705], [6.35, 3.988, 7.02], [9.102, 0.329, 6.787], [3.345, 9.157, 6.497], [9.41, 2.13, 10.33], [2.465, 10.786, 9.091], [0.825, 10.117, 5.95], [1.691, 6.596, 6.022], [2.327, 1.962, 3.51], [2.883, 9.466, 0.759], [8.005, 0.03, 9.305], [7.4, 6.431, 1.276], [5.543, 0.461, 7.325], [10.648, 8.49, 10.555], [3.447, 4.508, 5.034], [2.734, 4.967, 10.268], [0.134, 7.284, 4.191], [2.687, 1.914, 0.595], [1.992, 7.765, 8.724], [8.414, 3.413, 2.009], [5.266, 2.445, 4.812], [5.116, 10.435, 4.569], [0.43, 3.03, 1.423], [10.214, 5.466, 1.429], [10.001, 8.378, 7.602], [5.344, 0.262, 10.45], [10.092, 1.043, 3.567], [2.808, 4.417, 2.256], [7.308, 8.228, 3.586], [4.532, 6.586, 1.278], [3.263, 1.463, 6.297], [2.224, 4.312, 7.461], [7.518, 0.551, 4.327], [10.857, 0.144, 0.779], [4.229, 6.46, 7.109], [8.482, 4.878, 10.021], [8.441, 3.6, 4.777], [5.475, 8.959, 1.388], [8.01, 0.001, 1.395], [4.796, 8.805, 9.207], [0.199, 4.598, 4.02], [6.914, 8.903, 7.166], [4.096, 2.821, 9.104], [5.477, 5.987, 9.64], [7.76, 6.23, 7.44], [9.318, 2.904, 7.664], [5.973, 5.442, 3.757], [7.966, 8.128, 9.886], [1.787, 7.274, 1.339], [10.457, 5.236, 6.774], [5.484, 1.181, 2.19], [10.859, 0.222, 8.763], [9.672, 8.758, 2.254], [1.734, 9.783, 3.335], [3.361, 7.413, 3.591], [5.517, 3.877, 0.732], [9.176, 9.122, 4.999], [1.006, 2.88, 9.108], [0.082, 5.846, 9.615], [0.534, 2.197, 6.1]], "Zn": [[1.706, 6.657, 10.37], [6.582, 4.115, 5.007], [1.161, 1.141, 10.372], [7.367, 4.409, 0.694], [0.355, 6.732, 7.886], [5.91, 5.778, 7.781], [0.85, 9.322, 9.112], [4.112, 5.539, 3.321], [1.047, 0.558, 4.017], [8.868, 10.367, 3.183], [6.382, 10.186, 8.615], [8.328, 4.514, 8.038]]}}, "run_times": ["r²SCAN response to a field in our DFT code, 4 runs (99 to 104 atoms): 25 to 32 s each on one H100."]}